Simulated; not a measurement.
{"material": "amorphous Si₀.₆P₀.₄O₂.₂ on monolayer WS₂", "family": "amorphous insulators on monolayer channels", "design": {"channel": "WS2", "host": "Si", "guest": "P", "share": 0.4, "nitrogen": 0}, "what": "one periodic stack of amorphous Si₀.₆P₀.₄O₂.₂ and monolayer WS₂, with two interfaces", "formula": "W12H8O92P16S24Si24", "method": "A stack is periodic, with one perfect trigonal prismatic sheet of 12 formula units between the two faces of a film of the insulator. The film was melted and quenched alone by the learned potential PET-MAD, with every mass set to 25 u, and four hydrogens on each face, which extra anions balance (two H₂O in an oxide). Restraints kept it within 21 Å, the anions apart, and each hydrogen on an anion near its face. That potential, with D3's dispersion, laid the sheet on the film and set the stack's height. Then r²SCAN+rVV10 relaxed its atoms for up to about eight steps at Γ, and r²SCAN at one other k-point lined up the sheet and the film's middle by the potentials at their atoms. The insulator's edges are medians over 6 cells of the glass alone, which PET-MAD quenched and r²SCAN relaxed. They are from PBE0 with 1/ε∞ of exact exchange, in one snapshot of PET-MAD's zero-point and 300 K vibrations. The sheet is cut from the 2H crystal, as r²SCAN+rVV10 relaxes that. Its edges are the free sheet's in HSE06, each moved as spin–orbit coupling moves r²SCAN's. The code is our DFT code, but for the crystal, the spin–orbit shifts and the glass's ε∞, which are VASP's. VASP is version 6.6.1, in our patched build r9 for the channel, and its unpatched build for the permittivity. Stacks and cells of the glass are tested by their structures, with limits of our own, and those that fail are left out of the means. A stack fails if its film flew apart in the melt, if its film is polarised, if it holds a molecule of N₂, or if it partly crystallised. A cell of the glass fails for either of the last two reasons, and also counts as partly crystallised if neighbouring cations' bond-order vectors q₆ overlap by over 0.5 on average. One with a bond between two anions is also run in r²SCAN on 2×2×2 k-points, and fails unless it has a gap of at least 0.5 eV there. Any that fail several tests are counted under only one. The method's own check against measurements was made without these tests. A film counts as polarised if its ions' formal charges, such as −2 for O, add up to a dipole of over 15 e Å, or if its potential varies by over 1 eV with depth. That potential is r²SCAN's at the atoms, less the bulk glass's, averaged over each of six layers 3 Å deep, and without the part that the two surfaces share in the median of this design's films. In 1 of the 6 cells of the glass that count, the conduction edge passes over a different number of empty levels in the snapshot than at rest, so its shift with the vibrations is partly a change of level.", "check_against_measurements": {"summary": "This method failed its check, against 20 barriers for holes by photoemission on MoS₂ and WS₂ of one or more layers. A change of insulator was 1.31 eV off (root mean square), where 0.5 was allowed and predicting no change gives 1.28. The values were 1.0 eV off, and the worst, one each of TiO₂ and ZnO, 2.5 eV. Three changes of channel on silica were 0.95 eV off, against 0.57. Six conduction edges by internal photoemission were from 0.4 eV too low to 1.4 eV too high. These figures are from before hydrogen was tethered to the anions in the melt. The channel's gap, which the barrier for electrons subtracts, is unchecked, as are the density, the permittivity and the bonds.", "properties": {}}, "caveats": ["A stack has a gap if r²SCAN gives it over 0.3 eV at its one k-point. The others are averaged in, and the mean is unsound if they are the majority.", "By our own rule, a cell is partly crystallised if its cations' strongest Bragg peak is over half a perfect crystal's. Glassy ones have 0.15 to 0.4 of it, and some lie between.", "The hybrid's gaps of these glasses can miss those of real films by about 2 eV either way. Silica's is 9.9 eV against a measured 8.9 (Afanas'ev and Stesmans, 2000).", "The quick quench leaves defects in some films, such as molecules of water, or silicon with under four anions."], "caution": "Some of these results are doubtful; see the notes after them.", "against_photoemission": "This very pair wasn't compared. In the check's SiO₂ on monolayer WS₂, the barrier for holes is 0.97 eV above one group's measured value. In the check's SiO₂ on multilayer WS₂, the insulator's conduction edge over the channel's valence edge is 0.59 eV above one group's measured value, and the barrier for holes is 0.85 eV above one group's measured value. This design may miss by another amount.", "this_stack": {"electron_barrier_ev": 2.168, "hole_barrier_ev": 5.498, "r2scan_gap_at_one_k_point_ev": 2.479}, "mean_of_all_stacks": {"electron_barrier_ev": 2.291, "hole_barrier_ev": 5.375, "percent_with_a_gap": 100.0}, "stacks_in_the_mean": "3 of 16", "partly_crystallised": false, "strongest_bragg_peak_of_the_cations": 0.216, "closest_pair_across_without_hydrogen": {"atoms": "S–O", "angstrom": 2.99}, "hydrogens_on_no_anion": 0, "oxygens_with_two_or_more_hydrogens": 0, "silicons_with_under_four_anions": 0, "quench_ps": 13.8, "structure_from_learned_potential": {"lattice_angstrom": [[10.97, 0.0, 0.0], [-5.485, 9.5, 0.0], [0.0, 0.0, 28.428]], "sites_fractional": [["W", 0.1516, 0.6623, 0.056], ["S", 0.8169, 0.3289, 0.0008], ["S", 0.8176, 0.3291, 0.1109], ["W", 0.3173, 0.9954, 0.0563], ["S", 0.9837, 0.6623, 0.0014], ["S", 0.9845, 0.6624, 0.1106], ["W", 0.1504, 0.1623, 0.056], ["S", 0.8172, 0.8286, 0.0012], ["S", 0.8181, 0.8309, 0.1103], ["W", 0.3174, 0.4955, 0.0562], ["S", 0.9841, 0.1628, 0.0008], ["S", 0.9841, 0.1634, 0.111], ["W", 0.4839, 0.8288, 0.0563], ["S", 0.1512, 0.4955, 0.001], ["S", 0.1507, 0.496, 0.1109], ["W", 0.4835, 0.3284, 0.0559], ["S", 0.1513, 0.9957, 0.001], ["S", 0.1504, 0.9955, 0.111], ["W", 0.6504, 0.6618, 0.0563], ["S", 0.3178, 0.329, 0.0009], ["S", 0.3176, 0.3288, 0.1111], ["W", 0.8178, 0.9969, 0.056], ["S", 0.4847, 0.6625, 0.0013], ["S", 0.4842, 0.6625, 0.1112], ["W", 0.6508, 0.1622, 0.0559], ["S", 0.3182, 0.8296, 0.0011], ["S", 0.3169, 0.829, 0.111], ["W", 0.8169, 0.4949, 0.0561], ["S", 0.4832, 0.1618, 0.0017], ["S", 0.485, 0.1628, 0.1109], ["W", 0.9847, 0.8296, 0.056], ["S", 0.6506, 0.4958, 0.0016], ["S", 0.6497, 0.4939, 0.1106], ["W", 0.9843, 0.3291, 0.056], ["S", 0.6501, 0.995, 0.0013], ["S", 0.6506, 0.9963, 0.111], ["O", 0.5732, 0.3302, 0.9121], ["O", 0.0445, 0.6246, 0.5495], ["O", 0.0827, 0.5455, 0.7146], ["O", 0.5654, 0.5358, 0.5067], ["O", 0.9568, 0.982, 0.4717], ["P", 0.11, 0.7407, 0.5113], ["O", 0.1014, 0.5839, 0.6286], ["O", 0.9815, 0.2252, 0.4771], ["O", 0.1677, 0.1297, 0.8003], ["O", 0.705, 0.9408, 0.3305], ["Si", 0.8581, 0.0025, 0.3558], ["P", 0.0895, 0.4736, 0.6675], ["Si", 0.2755, 0.0538, 0.2644], ["Si", 0.2097, 0.2143, 0.8514], ["Si", 0.913, 0.1687, 0.7673], ["O", 0.7366, 0.7029, 0.8074], ["O", 0.276, 0.3824, 0.8338], ["P", 0.8601, 0.4013, 0.3511], ["O", 0.0079, 0.4442, 0.2173], ["O", 0.741, 0.6324, 0.3538], ["O", 0.4086, 0.8364, 0.2211], ["O", 0.0206, 0.1443, 0.7338], ["Si", 0.6734, 0.8859, 0.528], ["O", 0.2183, 0.0647, 0.454], ["O", 0.0632, 0.5945, 0.8109], ["O", 0.5061, 0.8093, 0.5169], ["O", 0.0674, 0.674, 0.4633], ["P", 0.3107, 0.4526, 0.7847], ["Si", 0.662, 0.1101, 0.5702], ["O", 0.9252, 0.5242, 0.3879], ["Si", 0.3444, 0.2866, 0.3282], ["Si", 0.0617, 0.4949, 0.7699], ["O", 0.8626, 0.8037, 0.2687], ["O", 0.6547, 0.4927, 0.7422], ["O", 0.6073, 0.2432, 0.7516], ["O", 0.7193, 0.6169, 0.8947], ["O", 0.8919, 0.8779, 0.3678], ["O", 0.3402, 0.0907, 0.2119], ["O", 0.7175, 0.5321, 0.2702], ["Si", 0.9871, 0.6044, 0.8582], ["Si", 0.6767, 0.4536, 0.8796], ["O", 0.502, 0.0337, 0.5479], ["Si", 0.3292, 0.8069, 0.2712], ["P", 0.9904, 0.6146, 0.6022], ["O", 0.0244, 0.2107, 0.2387], ["O", 0.999, 0.3302, 0.7834], ["O", 0.1618, 0.1199, 0.5376], ["O", 0.7327, 0.7822, 0.5345], ["O", 0.7075, 0.3787, 0.341], ["Si", 0.1018, 0.0091, 0.4947], ["P", 0.6277, 0.116, 0.7707], ["O", 0.7641, 0.2345, 0.535], ["O", 0.855, 0.2698, 0.3626], ["Si", 0.7936, 0.3401, 0.6398], ["O", 0.1977, 0.6487, 0.2724], ["O", 0.2202, 0.0964, 0.7146], ["O", 0.2774, 0.2402, 0.3803], ["Si", 0.6399, 0.0571, 0.871], ["O", 0.8534, 0.4671, 0.6014], ["O", 0.4938, 0.4298, 0.3279], ["Si", 0.8959, 0.5713, 0.4405], ["O", 0.0783, 0.8613, 0.5172], ["O", 0.592, 0.4315, 0.8289], ["O", 0.8915, 0.7152, 0.4258], ["O", 0.7645, 0.1386, 0.7431], ["P", 0.1701, 0.164, 0.7462], ["Si", 0.7327, 0.2975, 0.489], ["O", 0.8563, 0.894, 0.8779], ["O", 0.681, 0.1888, 0.6203], ["Si", 0.6605, 0.4907, 0.3242], ["P", 0.5693, 0.4251, 0.4745], ["O", 0.6037, 0.0742, 0.2863], ["O", 0.2666, 0.8021, 0.5215], ["O", 0.4708, 0.5521, 0.7808], ["O", 0.9866, 0.7372, 0.6187], ["P", 0.082, 0.1684, 0.2777], ["P", 0.8932, 0.0817, 0.4605], ["O", 0.4122, 0.3343, 0.4594], ["O", 0.7034, 0.9882, 0.5733], ["O", 0.6769, 0.1875, 0.4459], ["O", 0.9477, 0.4726, 0.3061], ["O", 0.4421, 0.8273, 0.314], ["O", 0.0139, 0.1762, 0.5922], ["O", 0.6755, 0.1595, 0.8226], ["O", 0.8749, 0.0601, 0.8096], ["O", 0.0618, 0.163, 0.8781], ["O", 0.2721, 0.3358, 0.747], ["O", 0.5624, 0.895, 0.8535], ["O", 0.3705, 0.1697, 0.3036], ["O", 0.985, 0.1097, 0.3218], ["Si", 0.3366, 0.1964, 0.4249], ["O", 0.1988, 0.4368, 0.6645], ["P", 0.8368, 0.6726, 0.2469], ["O", 0.7795, 0.6505, 0.195], ["O", 0.5033, 0.979, 0.7637], ["O", 0.4372, 0.9545, 0.4573], ["O", 0.8308, 0.4682, 0.8676], ["P", 0.5813, 0.9731, 0.3235], ["Si", 0.617, 0.5485, 0.7909], ["O", 0.7198, 0.385, 0.6808], ["Si", 0.0329, 0.5521, 0.2589], ["P", 0.7044, 0.6268, 0.5433], ["O", 0.9656, 0.7406, 0.8523], ["O", 0.2231, 0.2976, 0.2977], ["Si", 0.898, 0.0534, 0.8657], ["P", 0.7193, 0.3966, 0.7348], ["O", 0.744, 0.9919, 0.4829], ["Si", 0.8201, 0.7428, 0.8586], ["O", 0.6747, 0.7473, 0.4201], ["O", 0.2397, 0.5377, 0.7765], ["O", 0.863, 0.069, 0.4069], ["O", 0.8672, 0.4379, 0.4726], ["O", 0.6706, 0.4742, 0.4336], ["P", 0.1496, 0.1833, 0.5858], ["Si", 0.5334, 0.0779, 0.4206], ["P", 0.7871, 0.7395, 0.3953], ["O", 0.6573, 0.5789, 0.5912], ["O", 0.5539, 0.0919, 0.908], ["O", 0.0965, 0.6251, 0.8996], ["O", 0.2613, 0.9074, 0.2802], ["Si", 0.433, 0.904, 0.5104], ["O", 0.5588, 0.0091, 0.3747], ["O", 0.1253, 0.0558, 0.2645], ["O", 0.2768, 0.2364, 0.6132], ["O", 0.3149, 0.1949, 0.8833], ["O", 0.4487, 0.1563, 0.4054], ["O", 0.9334, 0.345, 0.662], ["O", 0.7941, 0.0949, 0.8923], ["O", 0.8189, 0.6166, 0.5183], ["O", 0.6004, 0.3236, 0.5043], ["O", 0.9696, 0.6536, 0.2431], ["O", 0.8563, 0.4473, 0.7584], ["H", 0.4913, 0.9288, 0.2191], ["H", 0.3231, 0.1532, 0.1929], ["H", 0.0134, 0.359, 0.2239], ["H", 0.7938, 0.7379, 0.1814], ["H", 0.0709, 0.6377, 0.9309], ["H", 0.5057, 0.8759, 0.8254], ["H", 0.4175, 0.2545, 0.893], ["H", 0.5658, 0.1899, 0.9101]]}, "structure_after_r2scan": {"lattice_angstrom": [[10.97, 0.0, 0.0], [-5.485, 9.5, 0.0], [0.0, 0.0, 28.428]], "sites_fractional": [["W", 0.1172, 0.6429, 0.0539], ["S", 0.783, 0.3098, 0.9985], ["S", 0.7827, 0.3093, 0.1093], ["W", 0.2823, 0.9758, 0.0542], ["S", 0.9486, 0.6432, 0.9992], ["S", 0.9513, 0.6423, 0.1089], ["W", 0.1162, 0.143, 0.0543], ["S", 0.7828, 0.8098, 0.9994], ["S", 0.7834, 0.8113, 0.109], ["W", 0.2832, 0.4764, 0.0543], ["S", 0.9498, 0.143, 0.999], ["S", 0.9501, 0.1439, 0.1096], ["W", 0.4496, 0.8097, 0.0543], ["S", 0.1168, 0.475, 0.9991], ["S", 0.1163, 0.4763, 0.1093], ["W", 0.4494, 0.31, 0.0539], ["S", 0.1159, 0.9763, 0.9989], ["S", 0.1164, 0.9765, 0.1097], ["W", 0.616, 0.6428, 0.0547], ["S", 0.2827, 0.3097, 0.9988], ["S", 0.283, 0.3096, 0.1095], ["W", 0.7833, 0.9776, 0.0544], ["S", 0.4502, 0.643, 0.9992], ["S", 0.4491, 0.6432, 0.1097], ["W", 0.6166, 0.1431, 0.0537], ["S", 0.284, 0.8105, 0.9987], ["S", 0.2826, 0.8093, 0.1095], ["W", 0.7824, 0.4756, 0.0542], ["S", 0.4483, 0.1424, 0.9993], ["S", 0.4504, 0.1436, 0.1086], ["W", 0.9503, 0.8102, 0.0544], ["S", 0.6161, 0.4775, 0.9995], ["S", 0.6154, 0.4748, 0.1095], ["W", 0.9494, 0.3096, 0.0542], ["S", 0.6166, 0.9757, 0.9991], ["S", 0.616, 0.977, 0.1095], ["O", 0.5571, 0.3136, 0.91], ["O", 0.0502, 0.652, 0.5566], ["O", 0.0869, 0.5522, 0.7194], ["O", 0.5931, 0.5485, 0.5042], ["O", 0.9846, 0.9948, 0.4702], ["P", 0.1277, 0.754, 0.5154], ["O", 0.1179, 0.5867, 0.6321], ["O", 0.0042, 0.2345, 0.4794], ["O", 0.158, 0.123, 0.7982], ["O", 0.7233, 0.9604, 0.3312], ["Si", 0.8786, 0.023, 0.3543], ["P", 0.1027, 0.4812, 0.6737], ["Si", 0.2903, 0.0582, 0.2646], ["Si", 0.1972, 0.2001, 0.851], ["Si", 0.9078, 0.1667, 0.7662], ["O", 0.735, 0.6925, 0.8064], ["O", 0.2689, 0.3715, 0.836], ["P", 0.875, 0.4175, 0.3567], ["O", 0.0005, 0.4384, 0.2298], ["O", 0.7489, 0.6527, 0.3522], ["O", 0.4173, 0.8437, 0.2232], ["O", 0.0173, 0.1475, 0.7318], ["Si", 0.6939, 0.8961, 0.5264], ["O", 0.2513, 0.096, 0.4578], ["O", 0.0531, 0.5885, 0.8141], ["O", 0.5272, 0.8193, 0.5149], ["O", 0.0793, 0.685, 0.4686], ["P", 0.3071, 0.4483, 0.7884], ["Si", 0.6727, 0.1066, 0.5745], ["O", 0.9298, 0.5103, 0.401], ["Si", 0.3633, 0.2986, 0.3243], ["Si", 0.0629, 0.4945, 0.7742], ["O", 0.8751, 0.8132, 0.266], ["O", 0.643, 0.4842, 0.7401], ["O", 0.5994, 0.2369, 0.748], ["O", 0.7011, 0.6027, 0.8934], ["O", 0.9151, 0.8988, 0.3644], ["O", 0.3442, 0.0696, 0.2114], ["O", 0.735, 0.5417, 0.2707], ["Si", 0.9769, 0.5953, 0.8622], ["Si", 0.6637, 0.4402, 0.8793], ["O", 0.5079, 0.0235, 0.557], ["Si", 0.3432, 0.8158, 0.2739], ["P", 0.0, 0.6159, 0.61], ["O", 0.0432, 0.2166, 0.2358], ["O", 0.9947, 0.3272, 0.7842], ["O", 0.1657, 0.1328, 0.5409], ["O", 0.7501, 0.7905, 0.5364], ["O", 0.7239, 0.3992, 0.3459], ["Si", 0.1289, 0.0304, 0.4962], ["P", 0.6207, 0.1091, 0.7663], ["O", 0.762, 0.2289, 0.5373], ["O", 0.8676, 0.2808, 0.3577], ["Si", 0.8093, 0.3394, 0.6434], ["O", 0.213, 0.657, 0.2753], ["O", 0.2191, 0.106, 0.7115], ["O", 0.2922, 0.2376, 0.3758], ["Si", 0.6231, 0.0418, 0.8668], ["O", 0.8749, 0.4618, 0.6034], ["O", 0.5099, 0.4433, 0.3286], ["Si", 0.8973, 0.5849, 0.4487], ["O", 0.1189, 0.8899, 0.5203], ["O", 0.5866, 0.419, 0.8268], ["O", 0.9257, 0.7291, 0.4164], ["O", 0.7629, 0.1404, 0.7401], ["P", 0.1654, 0.1658, 0.7451], ["Si", 0.7472, 0.3028, 0.4914], ["O", 0.8393, 0.8829, 0.8761], ["O", 0.7009, 0.1849, 0.6248], ["Si", 0.678, 0.507, 0.3244], ["P", 0.589, 0.4337, 0.4714], ["O", 0.6058, 0.0939, 0.2966], ["O", 0.2812, 0.7951, 0.5247], ["O", 0.4667, 0.5481, 0.7837], ["O", 0.9844, 0.7218, 0.635], ["P", 0.1009, 0.1797, 0.2761], ["P", 0.9184, 0.0935, 0.46], ["O", 0.4413, 0.3626, 0.4496], ["O", 0.7231, 0.9911, 0.5734], ["O", 0.7017, 0.1999, 0.4462], ["O", 0.9725, 0.5193, 0.3175], ["O", 0.4603, 0.8353, 0.3155], ["O", 0.0341, 0.2225, 0.5899], ["O", 0.6617, 0.1471, 0.8186], ["O", 0.866, 0.0531, 0.8069], ["O", 0.0476, 0.1498, 0.8761], ["O", 0.2676, 0.3363, 0.749], ["O", 0.5525, 0.881, 0.8482], ["O", 0.3961, 0.1898, 0.2974], ["O", 0.0038, 0.1303, 0.3203], ["Si", 0.3599, 0.2099, 0.4213], ["O", 0.2141, 0.4472, 0.6731], ["P", 0.8521, 0.6813, 0.2456], ["O", 0.7937, 0.6514, 0.1941], ["O", 0.4997, 0.9724, 0.756], ["O", 0.4546, 0.9788, 0.4647], ["O", 0.8204, 0.4583, 0.8698], ["P", 0.592, 0.9828, 0.3281], ["Si", 0.6122, 0.5399, 0.7906], ["O", 0.7264, 0.3862, 0.6801], ["Si", 0.045, 0.5642, 0.2657], ["P", 0.7406, 0.6441, 0.5338], ["O", 0.9563, 0.732, 0.8572], ["O", 0.2417, 0.3113, 0.2951], ["Si", 0.8835, 0.0423, 0.8635], ["P", 0.7139, 0.3926, 0.7343], ["O", 0.769, 0.002, 0.4823], ["Si", 0.8087, 0.7312, 0.8594], ["O", 0.7153, 0.7718, 0.4231], ["O", 0.2383, 0.5368, 0.7822], ["O", 0.8911, 0.0888, 0.4067], ["O", 0.8777, 0.4533, 0.4846], ["O", 0.7044, 0.4931, 0.4349], ["P", 0.1711, 0.2402, 0.5783], ["Si", 0.5531, 0.0866, 0.4237], ["P", 0.8178, 0.7607, 0.3929], ["O", 0.7302, 0.5815, 0.5796], ["O", 0.5309, 0.0727, 0.902], ["O", 0.0881, 0.6119, 0.902], ["O", 0.2771, 0.9167, 0.2861], ["Si", 0.4462, 0.908, 0.5147], ["O", 0.5671, 0.9965, 0.3821], ["O", 0.142, 0.0637, 0.2669], ["O", 0.3141, 0.3334, 0.594], ["O", 0.301, 0.1741, 0.8809], ["O", 0.4727, 0.1668, 0.4053], ["O", 0.948, 0.3494, 0.6682], ["O", 0.7774, 0.0834, 0.8884], ["O", 0.855, 0.664, 0.4992], ["O", 0.6043, 0.323, 0.5009], ["O", 0.9862, 0.6645, 0.244], ["O", 0.8468, 0.4432, 0.7601], ["H", 0.4796, 0.9399, 0.2138], ["H", 0.365, 0.1473, 0.1909], ["H", 0.0183, 0.3594, 0.2329], ["H", 0.796, 0.7327, 0.1794], ["H", 0.0733, 0.6324, 0.9337], ["H", 0.4901, 0.8551, 0.8213], ["H", 0.4026, 0.2351, 0.8918], ["H", 0.5464, 0.1711, 0.9067]]}, "definitions": "The barrier for holes is the channel's valence edge less the insulator's, and that for electrons is the insulator's conduction edge less the channel's. By our own rule, the glass's valence edge passes over one filled level for every 20 anions, which in oxides usually puts it 0.2 to 0.7 eV under the highest, and with nitrogen can put it further. Its conduction edge passes over up to as many empty levels that are spread over fewer than ten atoms.", "notes_on_the_results": {"caveats": ["The barriers rest on the dipoles of the film's faces, which the potential and the assumed amount of hydrogen set, and the standard errors leave that out. The potential feels no long-range field, and nothing keeps a film unpolarised. So a stack's barriers are for the film's middle, between faces whose own can differ by up to 1 eV in the stacks that count. An insulator that is grown on a sheet may meet it quite differently, and its screening of the sheet's gap isn't included."]}, "run_times": ["r²SCAN and HSE06 on the channel in our DFT code, 2 runs (3 to 12 atoms): 22 to 28 s each on 16 vCPUs (AMD EPYC, Intel Xeon).", "melt, quench and vibrations of the glass with PET-MAD, 6 runs (112 atoms): 1,747 to 2,928 s each on 4 vCPUs (AMD EPYC).", "r²SCAN relaxation of the glass in our DFT code, 6 runs (112 atoms): 203 to 771 s each on 16 vCPUs (AMD EPYC, Intel Xeon).", "levels of the glass in our DFT code, once with HSE06 and twice with dielectric-dependent PBE0, 6 runs (112 atoms): 220 to 717 s each on 16 vCPUs (AMD EPYC, Intel Xeon).", "melt and quench of the film with PET-MAD, 16 runs (140 atoms): 918 to 2,385 s each on 4 vCPUs (AMD EPYC, Intel Xeon).", "relaxation of the sheet on the film with PET-MAD and D3, 16 runs (176 atoms): 372 to 1,249 s each on 4 vCPUs (AMD EPYC, Intel Xeon).", "r²SCAN+rVV10 relaxation of the stack in our DFT code, 16 runs (176 atoms): 63 to 156 s each on 16 vCPUs (AMD EPYC)."]}